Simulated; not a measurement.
{"formula": "Zr3Pd4Zn4", "space_group": "Immm", "property": "optical response and colour of a metal", "method": {"name": "r²SCAN", "program": "dft", "known_error": "In our tests on 21 metals, its reflectance near 633 nm missed the measured one by 4 percentage points in the median, but by 19 to 28 in copper, TiN and AuAl₂, and in an earlier test by 38 in VN."}, "notes": ["The spectrum is that of independent particles, without local fields or spin–orbit coupling. The free electrons' damping isn't calculated, but taken as 0.1 eV. The transitions between bands are smeared by 0.1 eV, and their lifetimes, which would smooth peaks and dips, are left out.", "A reflectance is a flat surface's at normal incidence, and the colour is that of its mirror reflection in daylight. They and ε are means over polarisations. The film is free-standing and has that mean ε, and the sunlight is AM1.5G. The sphere is far smaller than the wavelength, and a value for a range is a mean over photon energy.", "The lowest plasmon is taken as the first energy at which ε₁ rises through zero with an ε₂ under 2, or under 5 if that zero is sharp. The strongest peak of energy loss can lie far higher. Over 8 eV ε₁ often grazes zero, so the plasmon can be many eV wide, and another zero could have counted. Its energy hasn't been tested against measurement."], "values": {"unscreened_plasma_energy_of_free_electrons_eV": 4.21, "least_unscreened_plasma_energy_over_polarisations_eV": 2.63, "polarisation_of_plasmon_and_onset": "along a", "lowest_plasmon_eV": 12.65, "interband_onset_eV": null, "reflectance_percent": {"450 nm": 50, "550 nm": 60, "633 nm": 61, "650 nm": 62}, "permittivity_at_633_nm": {"ε1": -7.6, "ε2": 19}, "interband_ε2": {"0.5 eV": 83, "0.75 eV": 59, "1 eV": 43, "1.25 eV": 33, "1.5 eV": 26, "2 eV": 18, "3 eV": 12, "5 eV": 9.2}, "plasmonic_quality_−ε1/ε2_at_633_nm": 0.4, "colour_CIELAB": {"L*": 81, "a*": 0, "b*": 8, "C*": 8}, "sunlight_absorbed_by_an_opaque_piece_percent": 36, "daylight_through_a_10_nm_film_percent": 26, "width_of_hyperbolic_range_eV": 0.0, "absorption_of_a_small_sphere_in_water_um2_per_um3": {"400 to 700 nm": 18, "700 to 1350 nm": 4.7}, "mean_interband_ε2_from_800_to_2500_nm": 46}, "structure": {"cell": {"a": 2.893, "b": 4.404, "c": 28.269}, "sites": [["Zr", "2a", 0, 0, 0], ["Zr", "4j", 0.5, 0, 0.36], ["Pd", "4i", 0, 0, 0.4514], ["Pd", "4j", 0.5, 0, 0.1847], ["Zn", "4i", 0, 0, 0.2634], ["Zn", "4j", 0.5, 0, 0.0931]], "relaxed_in": "r²SCAN", "starting_structure": "a calculated one from the Alexandria database"}, "ground_state": {"method": "r²SCAN", "program": "dft", "energy_above_hull_meV_per_atom": 85, "magnetic_order": "none"}, "notes_on_the_results": {"notes": ["The free electrons' plasma energy is 4.21 eV (5.2 along a, 4.4 along b and 2.6 along c). The plasmon is given for light polarised along a, where the crystal conducts best. With the transitions between bands, the lowest plasmon lies at 12.65 eV, where that polarisation's ε₁ rises through zero and ε₂, with the free electrons' part, is 1.2.", "For light polarised along a, the ε₂ of the transitions between bands is already over 1 at 0.3 eV, the lowest energy that is looked at, so no onset is given. A clear window, in which it stays under 1 just above the plasmon, is looked for only where the plasmon lies under 5 eV.", "At 633 nm, by axis, ε is −17 + 20i along a, −2.7 + 15i along b and −3.4 + 21i along c. Depending on the polarisation, it reflects 72% along a, 53% along b and 58% along c, a contrast of 19 points.", "The absorption of a small sphere of it in water has no strong, clear peak between 0.5 and 5 eV, but rises to 56 μm² per μm³ by 5 eV. The sphere's plasmon needs ε₁ near −3.5 and a small ε₂.", "From 3.55 eV to 4.44 eV, ε₁ is negative for one polarisation and positive for another, and that is the widest of several such stretches. But to count as hyperbolic it has to be larger in size than ε₂ in both, and no such range is 0.05 eV wide. Within that stretch it comes nearest at 4.04 eV, where ε is −2.2 + 8.5i along a, 0.74 + 10i along b and 1.4 + 9.5i along c."]}, "run_times": {"this_property": ["r²SCAN single point with independent-particle optics (11 atoms, 384 k-points, 192-point k-mesh for the optics, 171 bands, k·p interpolation between the k-points): 2.8 min on 4 vCPUs (AMD EPYC)."]}}